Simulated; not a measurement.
{"series": "Interstitial Co at the 90° Shockley partial (single period) in diamond-cubic elements", "what_changes": "the host", "about": "These values are gathered from the members' own records, and the series may have further members that aren't given here. A pair of members is compared in the methods that have both. The methods disagree on it if two put it in opposite orders, each by more than any stated margin, and it's otherwise too close to tell if one is within that margin. Signs are counted likewise. A percentage is null where the mean size is within the margin. Agreement between methods doesn't show that they're right.", "quantities": [{"quantity": "the binding energy at the best place found, with the Fermi level at mid-gap unless a note says otherwise, in eV (positive for attraction)", "methods_and_checks": ["Plane-wave PAW DFT, on periodic arrays of dislocations 1 to 4 nm apart. r²SCAN relaxed the structures, and the other methods are single points. This kind of calculation missed its small check against measurements. In Si, r²SCAN binds neutral O 44% and neutral B 90% more strongly than measured, and neutral Au 53% more weakly, though measurements average over sites. A weaker check of sites, mostly against images of nitride alloys, passed with 9 of 10: in eight cases in GaN, AlN and diamond (four from one experiment) r²SCAN puts the solute on the observed side of the core, as its size alone would, and in GaN it picks the dislocation that gathers more Al, but not the one that gathers more Mg. Binding energies in other hosts, and the charge levels, are unchecked."], "members": [{"member": "Si", "note": "Its charge is 0 at the core and +1 in the perfect crystal. Its record lists doubts.", "r²SCAN": 0.79, "HSE06": 0.11, "dielectric-dependent r²SCAN hybrid": 0.46}, {"member": "Ge", "note": "Its charge is −1 at the core and +1 in the perfect crystal. Its record lists doubts.", "r²SCAN": 0.81, "HSE06": 0.42, "dielectric-dependent r²SCAN hybrid": 0.69}], "agreement": {"margin": 0.03, "all methods": {"on_each_member's_sign": {"agree": 2, "disagree": 0}, "on_each_pair's_order": {"agree": 0, "disagree": 0, "too_close_to_tell": 1}}, "HSE06 against r²SCAN": {"on_each_member's_sign": {"agree": 2, "disagree": 0}, "on_each_pair's_order": {"agree": 0, "disagree": 0, "too_close_to_tell": 1}, "mean_difference": -0.535, "mean_absolute_difference_as_percent_of_the_mean_size": 66.9, "mean_absolute_difference_in_changes_between_members_as_percent_of_their_mean_size": null}, "dielectric-dependent r²SCAN hybrid against r²SCAN": {"on_each_member's_sign": {"agree": 2, "disagree": 0}, "on_each_pair's_order": {"agree": 0, "disagree": 0, "too_close_to_tell": 1}, "mean_difference": -0.225, "mean_absolute_difference_as_percent_of_the_mean_size": 28.1, "mean_absolute_difference_in_changes_between_members_as_percent_of_their_mean_size": null}}}]}